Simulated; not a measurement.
{"case": "Zn in place of Si at the interface of GaP on Si(001)", "method": "The results below are calculated by density functional theory, and not measured. Each follows the name of its functional. The learned potential PET-MAD relaxed 135 starting structures. From its lowest and displacements of the best, r²SCAN in our DFT code (PAW, 500 eV, Gaussian smearing of 0.1 eV) relaxed 14 to 0.02 eV/Å on a shifted 3×3 k-mesh, and gave the listed sites' values on 7×7. The cell keeps the clean superlattice's size. HSE06, also in our DFT code, ran on the whole cell at r²SCAN's structures. Its value is its difference from r²SCAN on 3×3, added to r²SCAN's. Taking that on 2×2 instead moves the energies and shifts that are given by up to 0.14 eV. For 1 of HSE06's sites our DFT code warned that a state with a gap or unpaired electrons might lie lower, which wasn't pursued. Band edges are the bulk crystal's in the same functional, placed in the cell by the potential at its atoms. For the lower density, only each region's lowest site, and any undistorted rival of a distorted one, were relaxed again by r²SCAN in a wider cell, with spin where they had it and values on 4×4. The meshes leave a change of under about 0.03 eV between the densities unresolved. A site has spin only where a moment is given. Nothing has spin–orbit coupling.", "check_against_measurements": "Eight partition energies, of B, P and As between Si or Ge and SiGe and of Be and Zn at junctions on GaAs and InP, were compared with values worked out from measured concentrations, after scaling to the measured alloy where that differed. r²SCAN had the preferred side right in all eight and missed them by 0.05 eV (root mean square), and HSE06 by 0.07 eV, against 0.12 eV for guessing no preference. Arsenic was tested only against Ge, and the values on Si are means over two ordered alloys, of which that with 25% Ge gave P no preference. No measurement tested the segregation energies to the interface itself, the shifts, the offsets, any interstitial, any other dopant or host, or any other sort of junction.", "numerical_checks": "In 13 cases at such junctions, r²SCAN single points in VASP came within 0.02 eV of our DFT code's for one segregation energy each and any shift, and a finer k-mesh moved those by up to 0.02 eV. A longer search found no lower site for that energy. In eight more, with Li, Na, Cu, Br, Tl, Pb, Sc and Cd, r²SCAN in VASP came within 0.03 eV.", "limits": "This is one ordered interface at 0 K, with one dopant atom in each cell. It has no steps, dislocations, vacancies, clusters or second phases, which can dominate a real sample, and nothing tests whether so much of the dopant would dissolve.", "interface": "Calculated figures here are r²SCAN's, unless another method is named. The cell is a coherent (001) superlattice of 27 Å of Si and 27 Å of GaP, in the diamond and zinc-blende structures, at r²SCAN's lattice constant of Si (a = 5.444 Å). The GaP is compressed by 0.1% in the plane. Each interface has one plane of Si and Ga in a chequered pattern, between a plane of Si and one of P, which keeps it neutral. The atoms and the period were relaxed in r²SCAN from the ideal lattice's sites. No other arrangement was tried, and there are no dislocations.", "definitions": "The segregation energy is that of the cell with Zn on the lowest site found at the interface, less that with it on the lowest found in one side's interior, both in place of Si. It is negative where the dopant prefers the interface, which reaches from about 3.4 Å under the boundary to 3.4 Å over it. The boundary is the height at which Si, below, meets GaP. The energies in sites count from that lowest site at the interface. Every cell is neutral and has one dopant, so in an interior too the dopants form a sheet. Its carriers can pass to the other side, 1 to 2 nm away, so that reference isn't a bulk crystal's at a set Fermi level. The shift is the rise that the dopant gives to the bands of GaP against those of Si, from the electrostatic potential at each side's deep atoms, followed along its slope to the boundary. Only one of the cell's two interfaces is doped. An offset is the edge of GaP less that of Si. Zn was also tried as an interstitial, with DFT only where the potential put that near the lowest. Sites that replace different atoms are compared at the chemical potentials that the crystals Si and GaP set. It wasn't tried in place of Ga or P, where it may lie lower.", "warnings": ["Some of these results are doubtful; see the notes after them."], "dopant_density_in_1e14_per_cm2": 1.69, "segregation_energy_eV": {"from the interior of Si": {"r2SCAN": -0.85, "HSE06": -0.94}}, "band_offset_shift_eV": {"r2SCAN": null, "HSE06": null}, "lowest_site_at_the_interface": {"relaxed_in": "r2SCAN", "place": "the first atomic layer of Si", "sort": "in place of Si", "height_over_the_boundary_A": 0.1, "neighbours": "2 P at 2.31 Å and 2 Si at 2.45 Å", "replaces_atom": 79}, "band_offsets_eV": {"r2SCAN": {"clean": {"valence": -0.71, "conduction": 0.36}}, "HSE06": {"clean": {"valence": -0.76, "conduction": 0.32}}}, "at_a_lower_density_in_r2SCAN": {"dopant_density_in_1e14_per_cm2": 0.84, "segregation_energy_eV": {"from the interior of Si": -1.34}, "band_offset_shift_eV": null, "neighbours_at_the_interface": "2 P at 2.32 Å and 2 Si at 2.43 Å"}, "sites": [{"relaxed_in": "r2SCAN", "place": "the interior of Si", "sort": "in place of Si", "height_over_the_boundary_A": -15.0, "neighbours": "4 Si at 2.40 to 2.41 Å", "replaces_atom": 33, "counts_as_the_interface": false, "energy_eV": {"r2SCAN": 0.85, "HSE06": 0.94}}, {"relaxed_in": "r2SCAN", "place": "the seventh atomic layer of Si", "sort": "in place of Si", "height_over_the_boundary_A": -8.1, "neighbours": "4 Si at 2.41 Å", "replaces_atom": 53, "counts_as_the_interface": false, "energy_eV": {"r2SCAN": 0.86}}, {"relaxed_in": "r2SCAN", "place": "the third atomic layer of Si", "sort": "in place of Si", "height_over_the_boundary_A": -2.7, "neighbours": "4 Si at 2.37 to 2.43 Å", "replaces_atom": 69, "counts_as_the_interface": true, "energy_eV": {"r2SCAN": 0.86}, "band_offset_shift_eV": {"r2SCAN": null}}, {"relaxed_in": "r2SCAN", "place": "the second atomic layer of Si", "sort": "in place of Si", "height_over_the_boundary_A": -1.4, "neighbours": "3 Si at 2.37 Å and 1 Ga at 2.53 Å", "replaces_atom": 73, "counts_as_the_interface": true, "energy_eV": {"r2SCAN": 0.51}, "band_offset_shift_eV": {"r2SCAN": null}}, {"relaxed_in": "r2SCAN", "place": "the first atomic layer of Si", "sort": "in place of Si", "height_over_the_boundary_A": 0.1, "neighbours": "2 P at 2.31 Å and 2 Si at 2.45 Å", "replaces_atom": 79, "counts_as_the_interface": true, "energy_eV": {"r2SCAN": 0.0, "HSE06": 0.0}, "band_offset_shift_eV": {"r2SCAN": null, "HSE06": null}}], "change_in_an_electrons_potential_energy": {"about": "In r²SCAN, with the dopant on that lowest site: the median over the other atoms in slices of 4 Å, against the deep atoms of Si.", "height_over_the_boundary_A": [-25, -22, -18, -14, -10, -5, -2, 2, 5, 10, 14, 18, 22, 26], "eV": [0.0, -0.02, -0.02, 0.0, 0.03, 0.11, 0.21, 0.61, 0.52, 0.43, 0.33, 0.23, 0.14, 0.05]}, "why_null": ["For r²SCAN's shift, HSE06's shift, the lower density's shift and a shift in sites: the doped cell has a partly filled band or bent bands, so that the shift depends on where it's read."], "structures": {"about": "Cartesian positions in Å, both relaxed in r²SCAN. The doped one has the lowest site at the interface, and began from PET-MAD's relaxed structure. Atoms count from 1.", "cell": [[7.6995, 0.0, 0.0], [0.0, 7.6995, 0.0], [0.0, 0.0, 54.4692]], "boundary_z": 26.53, "clean": ["Si 1.954 0.000 0.697", "Si 5.804 3.850 0.697", "Si 5.744 0.000 0.697", "Si 1.895 3.850 0.697", "Si 1.924 1.925 2.053", "Si 5.774 5.775 2.053", "Si 1.924 5.775 2.053", "Si 5.774 1.925 2.053", "Si 3.849 1.946 3.414", "Si -0.001 5.796 3.414", "Si 3.849 5.754 3.414", "Si -0.001 1.904 3.415", "Si -0.001 0.000 4.793", "Si 3.849 3.850 4.792", "Si 3.849 0.000 4.757", "Si -0.001 3.850 4.757", "Si 1.932 0.000 6.136", "Si 5.782 3.850 6.136", "Si 5.766 0.000 6.136", "Si 1.917 3.850 6.136", "Si 1.924 1.925 7.497", "Si 5.774 5.775 7.497", "Si 1.924 5.775 7.497", "Si 5.774 1.925 7.497", "Si 3.849 1.928 8.858", "Si -0.001 5.778 8.858", "Si 3.849 5.772 8.858", "Si -0.001 1.922 8.857", "Si -0.001 0.000 10.221", "Si 3.849 3.850 10.221", "Si 3.849 0.000 10.216", "Si -0.001 3.850 10.216", "Si 1.925 0.000 11.580", "Si 5.775 3.850 11.580", "Si 5.773 0.000 11.580", "Si 1.923 3.850 11.580", "Si 1.924 1.925 12.941", "Si 5.774 5.775 12.941", "Si 1.924 5.775 12.941", "Si 5.774 1.925 12.941", "Si 3.849 1.924 14.302", "Si -0.001 5.774 14.302", "Si 3.849 5.775 14.302", "Si -0.001 1.926 14.302", "Si -0.001 0.000 15.661", "Si 3.849 3.850 15.661", "Si 3.848 0.000 15.665", "Si -0.001 3.850 15.665", "Si 1.921 0.000 17.024", "Si 5.771 3.850 17.024", "Si 5.776 0.000 17.024", "Si 1.927 3.850 17.024", "Si 1.924 1.925 18.385", "Si 5.774 5.775 18.385", "Si 1.924 5.775 18.385", "Si 5.773 1.925 18.385", "Si 3.849 1.917 19.746", "Si -0.001 5.767 19.746", "Si 3.849 5.783 19.746", "Si -0.001 1.933 19.746", "Si -0.001 0.000 21.089", "Si 3.849 3.850 21.089", "Si 3.849 0.000 21.125", "Si -0.001 3.850 21.125", "Si 1.903 0.000 22.467", "Si 5.753 3.850 22.467", "Si 5.795 0.000 22.467", "Si 1.945 3.850 22.467", "Si 1.924 1.925 23.829", "Si 5.774 5.774 23.829", "Si 1.924 5.775 23.829", "Si 5.774 1.925 23.829", "Si 3.849 1.894 25.184", "Si 0.000 5.745 25.184", "Si 3.849 5.803 25.184", "Si -0.001 1.954 25.185", "Ga -0.001 0.000 26.506", "Ga 3.849 3.849 26.506", "Si 3.849 -0.001 26.549", "Si 0.000 3.850 26.549", "P 1.971 0.000 27.891", "P 5.821 3.850 27.890", "P 5.727 0.000 27.891", "P 1.877 3.849 27.891", "Ga 1.924 1.924 29.258", "Ga 5.774 5.775 29.259", "Ga 1.925 5.774 29.259", "Ga 5.774 1.925 29.258", "P 3.849 1.945 30.623", "P 0.000 5.795 30.623", "P 3.850 5.754 30.623", "P -0.001 1.904 30.623", "Ga 0.000 0.000 32.006", "Ga 3.849 3.850 32.006", "Ga 3.849 0.000 31.971", "Ga 0.000 3.850 31.971", "P 1.932 0.000 33.353", "P 5.782 3.850 33.353", "P 5.767 0.000 33.353", "P 1.917 3.850 33.353", "Ga 1.925 1.925 34.718", "Ga 5.774 5.775 34.718", "Ga 1.925 5.775 34.718", "Ga 5.774 1.925 34.718", "P 3.850 1.927 36.082", "P 0.000 5.777 36.082", "P 3.849 5.773 36.082", "P 0.000 1.923 36.082", "Ga 0.000 0.000 37.448", "Ga 3.849 3.850 37.448", "Ga 3.850 0.000 37.445", "Ga 0.000 3.850 37.445", "P 1.925 0.000 38.811", "P 5.775 3.850 38.811", "P 5.774 0.000 38.811", "P 1.924 3.850 38.811", "Ga 1.924 1.925 40.176", "Ga 5.774 5.775 40.176", "Ga 1.924 5.775 40.176", "Ga 5.774 1.925 40.176", "P 3.849 1.925 41.540", "P 0.000 5.774 41.540", "P 3.849 5.775 41.540", "P 0.000 1.926 41.540", "Ga -0.001 0.000 42.903", "Ga 3.849 3.850 42.903", "Ga 3.849 0.000 42.906", "Ga 0.000 3.850 42.906", "P 1.922 0.000 44.269", "P 5.772 3.850 44.269", "P 5.776 0.000 44.269", "P 1.926 3.850 44.269", "Ga 1.924 1.925 45.634", "Ga 5.774 5.775 45.634", "Ga 1.924 5.775 45.634", "Ga 5.774 1.925 45.634", "P 3.849 1.918 46.998", "P -0.001 5.767 46.998", "P 3.849 5.783 46.998", "P -0.001 1.933 46.998", "Ga 0.000 0.000 48.345", "Ga 3.849 3.850 48.345", "Ga 3.849 0.000 48.380", "Ga -0.001 3.850 48.380", "P 1.904 0.000 49.728", "P 5.753 3.850 49.728", "P 5.794 0.000 49.728", "P 1.945 3.850 49.728", "Ga 1.924 1.925 51.093", "Ga 5.774 5.775 51.093", "Ga 1.924 5.775 51.093", "Ga 5.774 1.925 51.092", "P 3.849 1.878 52.460", "P -0.001 5.728 52.461", "P 3.849 5.822 52.461", "P -0.001 1.972 52.460", "Ga -0.001 0.001 53.845", "Ga 3.849 3.850 53.845", "Si 3.849 0.000 53.802", "Si -0.001 3.850 53.802"], "doped": ["Si 1.975 0.030 0.695", "Si 5.825 3.880 0.695", "Si 5.765 0.030 0.695", "Si 1.916 3.880 0.695", "Si 1.945 1.955 2.049", "Si 5.795 5.805 2.049", "Si 1.945 5.805 2.049", "Si 5.795 1.955 2.049", "Si 3.870 1.976 3.409", "Si 0.020 5.825 3.410", "Si 3.870 5.784 3.409", "Si 0.020 1.934 3.410", "Si 0.020 0.030 4.786", "Si 3.870 3.880 4.786", "Si 3.870 0.030 4.750", "Si 0.020 3.880 4.750", "Si 1.953 0.030 6.127", "Si 5.802 3.880 6.127", "Si 5.787 0.030 6.127", "Si 1.937 3.880 6.127", "Si 1.945 1.955 7.486", "Si 5.794 5.805 7.486", "Si 1.945 5.805 7.486", "Si 5.794 1.955 7.486", "Si 3.870 1.958 8.846", "Si 0.020 5.808 8.845", "Si 3.870 5.802 8.846", "Si 0.020 1.952 8.845", "Si 0.020 0.030 10.207", "Si 3.870 3.880 10.208", "Si 3.870 0.030 10.204", "Si 0.020 3.880 10.201", "Si 1.945 0.030 11.565", "Si 5.796 3.880 11.563", "Si 5.794 0.030 11.565", "Si 1.943 3.880 11.563", "Si 1.944 1.955 12.924", "Si 5.796 5.804 12.924", "Si 1.943 5.804 12.924", "Si 5.796 1.955 12.924", "Si 3.870 1.956 14.281", "Si 0.020 5.803 14.286", "Si 3.870 5.803 14.281", "Si 0.020 1.956 14.286", "Si 0.020 0.030 15.644", "Si 3.870 3.880 15.641", "Si 3.870 0.030 15.639", "Si 0.020 3.880 15.650", "Si 1.947 0.030 17.001", "Si 5.790 3.880 17.006", "Si 5.792 0.030 17.001", "Si 1.950 3.880 17.006", "Si 1.950 1.952 18.364", "Si 5.789 5.807 18.364", "Si 1.950 5.807 18.364", "Si 5.789 1.952 18.364", "Si 3.869 1.947 19.735", "Si 0.020 5.806 19.712", "Si 3.870 5.813 19.735", "Si 0.020 1.953 19.712", "Si 0.020 0.030 21.069", "Si 3.869 3.880 21.084", "Si 3.870 0.030 21.118", "Si 0.019 3.880 21.066", "Si 1.920 0.030 22.454", "Si 5.800 3.880 22.428", "Si 5.819 0.031 22.455", "Si 1.939 3.880 22.428", "Si 1.926 1.969 23.811", "Si 5.814 5.791 23.810", "Si 1.925 5.791 23.811", "Si 5.814 1.969 23.812", "Si 3.870 1.902 25.105", "Si 0.020 5.800 25.203", "Si 3.870 5.859 25.102", "Si 0.021 1.960 25.203", "Ga 0.019 0.031 26.607", "Ga 3.870 3.882 26.554", "Zn 3.869 0.031 26.682", "Si 0.020 3.880 26.551", "P 1.935 0.030 27.949", "P 5.851 3.881 27.915", "P 5.803 0.031 27.949", "P 1.889 3.881 27.915", "Ga 1.916 1.931 29.296", "Ga 5.825 5.830 29.296", "Ga 1.916 5.829 29.296", "Ga 5.824 1.931 29.296", "P 3.870 1.978 30.634", "P 0.020 5.795 30.695", "P 3.870 5.784 30.634", "P 0.020 1.966 30.694", "Ga 0.021 0.031 32.033", "Ga 3.870 3.881 32.019", "Ga 3.870 0.031 31.982", "Ga 0.020 3.880 32.051", "P 1.958 0.031 33.379", "P 5.787 3.881 33.398", "P 5.783 0.031 33.379", "P 1.953 3.881 33.398", "Ga 1.952 1.951 34.746", "Ga 5.789 5.810 34.746", "Ga 1.951 5.810 34.746", "Ga 5.789 1.951 34.746", "P 3.870 1.954 36.119", "P 0.021 5.810 36.107", "P 3.870 5.808 36.119", "P 0.021 1.953 36.107", "Ga 0.021 0.031 37.470", "Ga 3.870 3.881 37.473", "Ga 3.870 0.031 37.478", "Ga 0.021 3.881 37.464", "P 1.943 0.031 38.839", "P 5.797 3.881 38.835", "P 5.797 0.031 38.839", "P 1.943 3.881 38.835", "Ga 1.944 1.957 40.195", "Ga 5.797 5.805 40.195", "Ga 1.944 5.805 40.195", "Ga 5.797 1.957 40.195", "P 3.870 1.956 41.560", "P 0.021 5.804 41.563", "P 3.870 5.806 41.560", "P 0.021 1.957 41.563", "Ga 0.021 0.031 42.918", "Ga 3.870 3.881 42.917", "Ga 3.870 0.031 42.920", "Ga 0.021 3.881 42.923", "P 1.944 0.031 44.285", "P 5.793 3.881 44.286", "P 5.797 0.031 44.285", "P 1.948 3.881 44.286", "Ga 1.946 1.956 45.644", "Ga 5.795 5.806 45.644", "Ga 1.946 5.806 45.644", "Ga 5.795 1.956 45.644", "P 3.870 1.948 47.010", "P 0.021 5.798 47.010", "P 3.870 5.813 47.010", "P 0.021 1.963 47.010", "Ga 0.021 0.031 48.350", "Ga 3.870 3.880 48.350", "Ga 3.870 0.031 48.386", "Ga 0.021 3.880 48.385", "P 1.925 0.031 49.735", "P 5.775 3.880 49.735", "P 5.816 0.031 49.735", "P 1.966 3.880 49.735", "Ga 1.945 1.955 51.093", "Ga 5.795 5.805 51.093", "Ga 1.946 5.805 51.093", "Ga 5.795 1.955 51.093", "P 3.870 1.908 52.462", "P 0.021 5.758 52.462", "P 3.870 5.852 52.462", "P 0.021 2.002 52.462", "Ga 0.020 0.030 53.842", "Ga 3.870 3.880 53.842", "Si 3.870 0.030 53.799", "Si 0.020 3.880 53.799"]}, "notes_on_the_results": {"warnings": ["In r²SCAN the segregation energy from Si changes by −0.49 eV at the lower density, so the main value isn't a lone dopant's."]}, "run_times": ["r²SCAN relaxation in our DFT code, 22 runs (160 to 320 atoms): 74 to 612 s each on 16 vCPUs (AMD EPYC, Intel Xeon).", "search of the dopant's sites with the learned potential PET-MAD (160 atoms): 346 s on 16 vCPUs (AMD EPYC).", "r²SCAN single point in our DFT code, 18 runs (2 to 160 atoms): 4 to 730 s each on 16 vCPUs (AMD EPYC).", "run in our DFT code that needed a larger machine, 3 runs (160 atoms): 292 to 364 s each on 60 vCPUs (AMD EPYC, Intel Xeon).", "r²SCAN single point in our DFT code, 5 runs (160 to 320 atoms): 264 to 638 s each on 60 vCPUs (Intel Xeon).", "run in our DFT code that needed a larger machine (160 atoms): 222 s on 16 vCPUs (AMD EPYC).", "HSE06 single point in our DFT code (160 atoms): 172 s on 60 vCPUs (Intel Xeon).", "HSE06 single point in our DFT code, 2 runs (160 atoms): 184 to 190 s each on 32 vCPUs (AMD EPYC).", "HSE06 single point in our DFT code, 3 runs (160 atoms): 110 to 230 s each on 16 vCPUs (AMD EPYC).", "r²SCAN single point in our DFT code, 2 runs (320 atoms): 334 to 396 s each on 32 vCPUs (AMD EPYC, Intel Xeon).", "r²SCAN band edges of a bulk crystal in our DFT code, 4 runs (2 atoms): 4 to 9 s each on 16 vCPUs (AMD EPYC).", "HSE06 band edges of a bulk crystal in our DFT code, 2 runs (2 atoms): 6 to 13 s each on 16 vCPUs (AMD EPYC)."]}